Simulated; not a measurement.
{"formula": "LaCu2Zn", "space_group": "Pnma", "property": "orbital make-up of the electronic states", "method": {"name": "r²SCAN, with Löwdin's projections of the states", "program": "our DFT code", "known_error": "In our tests on 61 crystals, our DFT code and VASP agreed within 0.05 eV on a centre and 1 point on a share nine times in ten, but another choice of orbitals often changes a share by 10 to 60% of itself, and typically moves a centre by 0.1 eV, or by 0.3 for an early metal's d and 0.7 for a metal's p."}, "notes": ["Our DFT code projects the states on free atoms' orbitals, made orthogonal by Löwdin's method, and our own script averages over energy, so counts and shares are approximate.", "A shell's centre is the mean energy of the middle 80% of its filled states, over all its element's atoms, and its marks are the means around their 10% and 90% points. Its count includes its share of the bonds, so a formally empty shell has one too.", "In our tests against measurement (in arXiv:1505.05245 and arXiv:2007.11150), r²SCAN put the d states of Zn and Cd 1.6 to 3.2 eV too high.", "Energies are from the Fermi level, and states are counted down to −12 eV, or −17 for La 5d and Zn 3d. A shell may have gaps between its marks, so its centre is a mean and needn't be a level. Weight in a distant band can pull a mark far out, and the centre too.", "Densities of states are of both spins, and are converged to about 5%, except beside narrow peaks and in dips. Those at the Fermi level are averaged over about 0.1 eV, so beside a steep edge they take in its tail.", "The d shell of La is wide enough to take in part of the neighbours' states, so its weight in the filled states and at the Fermi level can be too high.", "The f shell of La is empty in the free atom, so its count is mixed in from other states, and its weight in the filled states and at the Fermi level depends much on the projection."], "caution": "Some of these results are doubtful; see the notes after them.", "structure": {"cell": {"a": 7.032, "b": 4.222, "c": 9.883}, "sites": [["La", "4c", 0.2304, 0.25, 0.1855], ["Cu", "4c", 0.0679, 0.25, 0.9015], ["Cu", "4c", 0.2557, 0.25, 0.4702], ["Zn", "4c", 0.4413, 0.25, 0.9032]], "relaxed_in": "r²SCAN", "starting_structure": "a calculated one from the Alexandria database"}, "values": {"filled_shells": {"La 5d": {"electrons_per_atom": 2.7, "centre_eV": -2.35, "lower_mark_eV": -5.3, "upper_mark_eV": -0.3}, "La 4f": {"electrons_per_atom": 0.2, "centre_eV": -1.68, "lower_mark_eV": -4.2, "upper_mark_eV": -0.2}, "Cu 3d": {"electrons_per_atom": 9.7, "centre_eV": -3.17, "lower_mark_eV": -4.0, "upper_mark_eV": -2.4}, "Zn 3d": {"electrons_per_atom": 9.9, "centre_eV": -7.36, "lower_mark_eV": -7.5, "upper_mark_eV": -7.1}}, "states_at_the_fermi_level_per_eV_per_atom": 0.48, "mean_states_per_eV_per_atom_in_ranges_from_the_fermi_level": {"−1.5 to 0 eV": 0.46, "−0.3 to 0 eV": 0.53, "0 to 0.3 eV": 0.41, "0 to 1.5 eV": 0.52}, "shares_at_the_fermi_level_percent": {"La 5d": 44, "Cu 3d": 8, "La 4f": 6, "the rest": 41}, "states_at_the_fermi_level_per_eV_per_atom_of_its_element": {"La 5d": 0.84, "La 4f": 0.12, "Cu 3d": 0.081, "Zn 3d": 0.008}}, "ground_state": {"method": "r²SCAN", "program": "our DFT code", "energy_above_hull_meV_per_atom": 23, "magnetic_order": "none"}, "notes_on_the_results": {"notes": ["Within 1.5 eV of the Fermi level the density of states, per eV and atom and averaged over about 0.1 eV, is highest (0.72) at +1.00 eV. Within 1.5 eV of the Fermi level it is lowest (0.31) at +1.35 eV.", "The rest of the states lies in shells that aren't named, such as most elements' outer s, or in no orbital, as between the atoms. At the Fermi level it is so large that the named shells are a poor description. Most metals' empty p shells aren't projected on, so their neighbours' counts and shares take in part of that weight.", "The remaining notes are on the crystal's structure and ground state.", "Another structure of this formula, one built by analogy with a form of LaMgCu₂, in space group P6_3/mmc, lies 6 meV per atom below the crystal."]}, "run_times": {"this_property": ["Our DFT code, r²SCAN single point with density of states (16 atoms, 180 k-points, 1,120-point k-mesh for the density of states): 2.0 min on 16 vCPUs (Intel Xeon)."]}}